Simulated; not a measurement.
{"formula": "Y4Ge2SeS", "space_group": "P2/m", "property": "plasma frequency and Fermi velocity", "method": {"name": "r²SCAN", "program": "The DFT code and BoltzTraP2 26.3.1", "known_error": "In our tests on 28 metals, its plasma frequencies missed the measured ones by 13% in the median and were mostly too high, most of all in the magnets Fe and FeSn, at 1.7 and 2.6 times the measured."}, "notes": ["BoltzTraP2 interpolated the bands from 13051 irreducible k-points. The sums over the Fermi surface are at 300 K, without spin–orbit coupling. The plasma frequency is Drude's, unscreened. All electrons are taken to have one mean free path λ, which isn't calculated. Correlations that make electrons heavier are left out."], "values": {"plasma_frequency_eV": 2.01, "rms_fermi_velocity_1e5_m_per_s": 5.16, "resistivity_times_mean_free_path_1e-16_ohm_m2": 66.1, "lowest_plasma_frequency_eV": 1.81, "highest_plasma_frequency_eV": 2.18, "resistivity_times_mean_free_path_along_best_axis_1e-16_ohm_m2": 57.9, "resistivity_times_mean_free_path_along_worst_axis_1e-16_ohm_m2": 80.2}, "structure": {"cell": {"a": 7.099, "b": 4.093, "c": 7.119, "beta": 109.4}, "sites": [["Y", "2m", 0.257, 0, 0.7612], ["Y", "2n", 0.2507, 0.5, 0.2416], ["Ge", "1a", 0, 0, 0], ["Ge", "1e", 0.5, 0.5, 0], ["Se", "1f", 0, 0.5, 0.5], ["S", "1g", 0.5, 0, 0.5]], "relaxed_in": "r²SCAN", "starting_structure": "a calculated one from the Alexandria database"}, "ground_state": {"method": "r²SCAN", "program": "dft", "energy_above_hull_meV_per_atom": 32, "magnetic_order": "none"}, "notes_on_the_results": {"notes": ["The plasma frequency is 2.18 eV at 8° from a, 2.03 along b and 1.81 at 8° from the normal to the ab plane, with a root mean square of 2.01. On their own k-mesh, these sums have 0.14 states per eV and atom at the Fermi level.", "The resistivity times λ is 57.9 × 10⁻¹⁶ Ω m² at 7° from a, 63.9 along b and 80.2 at 7° from the normal to the ab plane, with a harmonic mean of 66.1."]}, "run_times": {"this_property": ["r²SCAN single point with band energies, 18 runs (8 atoms, 240 k-points): from 9 s (bands at 320 k-points) to 38 s (bands at 2,176 k-points) on 16 vCPUs (AMD EPYC), summing to 7.0 min.", "BoltzTraP2, band interpolation and Boltzmann transport, 4 runs (8 atoms, 6 bands): from 4 s (113 irreducible k-points) to 25 s (2,194 irreducible k-points) on 4 vCPUs (AMD EPYC), summing to 39 s.", "BoltzTraP2, band interpolation and Boltzmann transport, 2 runs (8 atoms, 6 bands): 82 s (6,168 irreducible k-points) and 7.8 min (13,051 irreducible k-points) on 32 vCPUs.", "Together these used 6.8 vCPU-hours."]}}